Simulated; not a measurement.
{"material": "amorphous SiO₂/largely crystalline HfO₂ with an oxide layer of Gd, at 3.6×10¹⁴ cations/cm²", "family": "thinner and thicker dipole layers between amorphous silica and largely crystalline hafnia", "design": {"dopant": "Gd", "codopant": null, "share": 50, "cations": 4}, "added_cations_1e14_per_cm2": {"Gd": 3.63}, "method": "Learned potentials made this structure. NEP89 quenched the two films, and PET-MAD relaxed them, and then, with every mass set to 25 u, melted the middle of the stack at 5000 K, held it at 3200 K for 4.5 ps, cooled it to 1400 K in 9 ps and then to 100 K, and relaxed it. r²SCAN in VASP at 420 eV (PAW, Γ point, dipole correction) then relaxed it for up to 12 steps, towards 0.12 eV/Å. Atoms tagged 0 stayed where the potentials put them, and those tagged 2 moved as one body. A threshold shift is the vacuum step of a blank, which is the same stack with a layer of HfO₂, less this stack's. The learned potential is poor for open 4f shells, so it melted Y in place of Gd, and only the DFT relaxation tells the two apart. There Gd is trivalent, with its 4f electrons held in the core, so their levels are left out of the gap. Our DFT code has no PAW file of Eu, Gd or Yb with 4f in the core, so VASP calculated these cells. The undoped ones are our DFT code's. The blank's layer has as many cations as this one. What HSE06 adds to the blank is taken from a blank with eight. No cell was tested for whether bonds still join the silica to the hafnia.", "check_against_measurements": "At this dose the method failed its check. With La, Al and Y, mean shifts from the blank were 0.165 V off, where predicting no shift gives 0.166, though the three came out in the measured order. From the stack with no layer, which wasn't the check's zero, they were 0.05 V off. The measured values were interpolated or scaled from other doses, and the other elements and quantities are unchecked at this one. Measured with Gd alone, in other stacks: about −0.35 V from a cap of unknown dose, though +0.11 V without the gate's silicon overlayer (Caraveo-Frescas et al., Applied Physics Letters, 2012).", "limits": "There is no silicon channel, gate metal or fixed charge, and the layer was put at the interface by hand. The potentials have no explicit long-range electrostatics. PET-MAD's energies favour large dipoles more than r²SCAN's do, so it probably exaggerates differences between layers. The slab's free faces can set its gap. The melt's height is fixed by an assumed volume for each oxide, which the added thickness mostly repeats.", "note": "This is one small glass. Its step scatters from glass to glass by 0.6 to 1.2 V, depending on the layer, so only the mean of many is a prediction. A state's shares are of its weight inside VASP's PAW spheres, and another division would give other shares.", "zero_of_the_shifts": "The blank only adds HfO₂ to HfO₂, which should shift nothing, yet its vacuum step lies 0.21 ± 0.05 V from that of the stack with no layer, for an unknown cause. So the zero of these shifts is unsure by about that much, and those from the blank were mostly more negative than the measured ones.", "threshold_shift_of_all_cells_V": {"mean": -0.266, "standard_error": 0.08, "cells": 127, "mean_from_the_stack_with_no_layer": -0.051}, "r2SCAN": {"vacuum_step_hafnia_less_silica_eV": -1.704, "slab_gap_eV": 3.371, "highest_filled_state_shares": {"O": 0.94, "Si": 0.01, "Hf": 0.01, "Gd": 0.05}, "lowest_empty_state_shares": {"O": 0.16, "Si": 0.0, "Hf": 0.83, "Gd": 0.01}, "threshold_shift_V": 0.194, "largest_force_left_eV_per_angstrom": 0.076, "dopants": {"Gd": {"effective_coordination_number": 5.08, "oxygen_bond_angstrom": 2.302, "share_of_its_oxygens_on_Si": 0.37, "share_of_its_oxygens_on_Hf": 0.84}}, "Si_O_Si_bridges": 43, "oxygens_on_one_Si": 10, "O_O_bonds": 0}, "structure_from_the_learned_potentials": {"cell_angstrom": [10.5, 10.5, 28.0], "elements": "O O O O O O Si O Si Si Si O O O O O Si Si Si O O O O O O Si Si Si O O O Si O O O O Si O O O O Si O O O O Si Si O O Si Si O O Si O O O O O Si Si Si Si O O O Si O O O Si O O Hf O O Hf O Hf O O O Hf O Hf O O O O Hf O Hf Hf Hf Hf O O O O O O Hf O O O Hf O Hf O O O O Hf O O Hf Hf O O O Hf O O Hf O Hf O O O Hf Hf O O O Hf Hf O O O O Hf O O O Gd O O Gd O O Gd Gd O", "tags": "1011100110110100010100100110001000010111100100001000111100111110010101012111221222212211122121112112112221111211222212122112211221112212211122211111111111", "positions_angstrom": [[8.112, 2.783, 9.841], [5.072, 6.774, 6.512], [5.325, 6.265, 10.092], [10.001, 10.096, 14.433], [0.467, 7.747, 11.908], [7.881, 7.636, 6.175], [1.552, 8.604, 6.518], [4.435, 7.514, 12.749], [4.011, 5.296, 9.881], [4.148, 9.952, 6.35], [7.11, 9.638, 11.216], [3.877, 3.685, 10.185], [2.979, 3.093, 6.42], [4.613, 2.335, 12.253], [3.766, 5.393, 8.242], [9.77, 1.144, 8.607], [4.413, 2.364, 6.651], [4.06, 8.969, 12.066], [8.202, 1.289, 9.011], [6.19, 2.775, 14.128], [1.189, 4.68, 8.002], [5.832, 3.13, 6.343], [1.324, 1.66, 14.313], [2.469, 7.542, 7.382], [9.342, 5.638, 5.454], [1.275, 8.238, 10.603], [3.488, 2.403, 11.117], [9.357, 4.074, 5.901], [6.7, 7.83, 8.367], [0.802, 9.751, 7.381], [1.123, 6.876, 9.633], [0.252, 5.694, 8.862], [4.373, 0.968, 5.803], [9.897, 6.681, 7.862], [2.63, 5.498, 5.919], [7.668, 5.573, 9.608], [3.447, 0.871, 8.804], [5.498, 9.599, 11.495], [0.699, 9.648, 9.88], [3.497, 1.355, 19.09], [3.121, 5.81, 11.174], [7.42, 2.819, 6.623], [1.883, 1.278, 8.621], [4.913, 4.92, 12.968], [0.444, 3.66, 5.813], [4.423, 2.023, 8.24], [1.805, 4.212, 6.545], [0.62, 0.262, 8.621], [7.395, 8.038, 10.819], [3.784, 10.035, 7.943], [9.432, 7.019, 6.322], [6.34, 7.835, 6.789], [8.665, 1.614, 14.724], [10.04, 4.731, 9.929], [6.783, 6.924, 9.738], [2.863, 8.653, 10.968], [8.34, 2.939, 5.215], [7.462, 1.465, 7.556], [7.985, 10.248, 12.515], [3.677, 0.962, 10.386], [4.874, 3.37, 13.46], [8.483, 4.332, 10.344], [3.742, 6.054, 12.678], [3.541, 6.37, 6.968], [8.438, 3.956, 7.299], [7.545, 0.114, 9.934], [2.795, 9.296, 5.645], [9.097, 0.543, 13.468], [5.598, 9.187, 6.225], [10.013, 1.53, 12.485], [0.24, 7.899, 5.778], [0.834, 2.393, 12.921], [7.737, 3.105, 20.767], [1.539, 10.309, 16.106], [4.98, 8.336, 17.234], [1.984, 2.408, 11.761], [7.736, 10.106, 20.768], [3.898, 1.351, 21.264], [1.142, 1.406, 17.986], [1.233, 6.6, 22.359], [7.781, 1.353, 22.724], [10.265, 6.602, 20.965], [10.264, 3.102, 20.967], [7.623, 3.216, 18.702], [2.528, 4.851, 22.735], [1.233, 3.1, 22.36], [0.689, 3.965, 13.395], [8.419, 1.358, 19.152], [1.301, 8.439, 17.865], [7.78, 4.852, 22.722], [6.488, 3.1, 22.354], [3.745, 8.477, 18.985], [9.15, 4.851, 21.252], [2.334, 3.012, 18.626], [7.501, 3.2, 15.508], [0.039, 1.217, 16.08], [0.087, 1.35, 22.78], [3.747, 4.675, 19.115], [9.198, 7.233, 14.312], [5.341, 1.35, 22.785], [8.51, 4.66, 11.921], [6.256, 4.998, 15.75], [1.234, 10.1, 22.36], [0.086, 4.852, 22.781], [2.487, 6.604, 20.778], [6.649, 8.544, 18.416], [7.725, 6.695, 18.731], [8.867, 2.991, 17.172], [4.924, 4.647, 17.313], [10.263, 10.1, 20.968], [8.775, 4.692, 15.199], [1.01, 5.893, 16.128], [5.011, 10.1, 20.972], [6.487, 6.599, 22.353], [2.528, 1.354, 22.736], [5.34, 8.349, 22.785], [8.183, 9.935, 18.602], [9.151, 1.351, 21.252], [9.09, 8.287, 19.187], [2.486, 3.105, 20.777], [7.738, 6.604, 20.767], [10.1, 4.749, 17.101], [3.158, 3.694, 16.844], [2.528, 8.353, 22.734], [3.9, 8.35, 21.262], [8.905, 4.898, 19.036], [2.002, 4.328, 15.058], [5.34, 4.85, 22.785], [7.78, 8.352, 22.722], [4.106, 6.528, 17.079], [2.43, 10.146, 18.17], [7.658, 6.486, 15.302], [0.086, 8.349, 22.782], [5.011, 3.1, 20.972], [8.805, 6.641, 16.998], [6.488, 10.099, 22.354], [9.151, 8.35, 21.252], [6.239, 2.883, 17.278], [6.424, 5.167, 18.622], [6.366, 7.879, 15.858], [5.012, 6.6, 20.97], [3.898, 4.85, 21.264], [2.486, 10.106, 20.778], [3.59, 3.114, 14.438], [2.603, 5.829, 13.811], [3.226, 0.672, 14.838], [0.584, 3.265, 16.117], [1.015, 4.631, 18.556], [10.105, 5.938, 12.725], [3.994, 10.006, 16.75], [9.335, 10.16, 17.016], [2.297, 6.572, 18.484], [0.018, 8.466, 15.905], [3.563, 9.935, 13.258]]}, "structure_after_r2SCAN": {"cell_angstrom": [10.5, 10.5, 28.0], "elements": "O O O O O O Si O Si Si Si O O O O O Si Si Si O O O O O O Si Si Si O O O Si O O O O Si O O O O Si O O O O Si Si O O Si Si O O Si O O O O O Si Si Si Si O O O Si O O O Si O O Hf O O Hf O Hf O O O Hf O Hf O O O O Hf O Hf Hf Hf Hf O O O O O O Hf O O O Hf O Hf O O O O Hf O O Hf Hf O O O Hf O O Hf O Hf O O O Hf Hf O O O Hf Hf O O O O Hf O O O Gd O O Gd O O Gd Gd O", "tags": "1011100110110100010100100110001000010111100100001000111100111110010101012111221222212211122121112112112221111211222212122112211221112212211122211111111111", "positions_angstrom": [[8.091, 2.77, 9.818], [5.072, 6.774, 6.512], [5.321, 6.252, 10.091], [10.014, 10.134, 14.22], [0.529, 7.799, 11.91], [7.881, 7.636, 6.175], [1.552, 8.604, 6.518], [4.396, 7.514, 12.656], [4.011, 5.29, 9.858], [4.148, 9.952, 6.35], [7.09, 9.598, 11.124], [3.879, 3.681, 10.131], [2.979, 3.093, 6.42], [4.496, 2.308, 12.197], [3.766, 5.393, 8.242], [9.77, 1.144, 8.607], [4.413, 2.364, 6.651], [4.043, 8.96, 11.942], [8.202, 1.289, 9.011], [6.171, 2.722, 13.892], [1.189, 4.68, 8.002], [5.832, 3.13, 6.343], [1.303, 1.699, 14.121], [2.469, 7.542, 7.382], [9.342, 5.638, 5.454], [1.282, 8.257, 10.568], [3.427, 2.402, 11.025], [9.357, 4.074, 5.901], [6.7, 7.83, 8.367], [0.802, 9.751, 7.381], [1.095, 6.878, 9.633], [0.252, 5.694, 8.862], [4.373, 0.968, 5.803], [9.897, 6.681, 7.862], [2.63, 5.498, 5.919], [7.637, 5.541, 9.51], [3.447, 0.871, 8.804], [5.481, 9.558, 11.37], [0.679, 9.657, 9.871], [3.364, 1.289, 18.784], [3.071, 5.805, 11.105], [7.42, 2.819, 6.623], [1.883, 1.278, 8.621], [4.909, 4.939, 12.817], [0.444, 3.66, 5.813], [4.423, 2.023, 8.24], [1.805, 4.212, 6.545], [0.62, 0.262, 8.621], [7.405, 7.992, 10.791], [3.784, 10.035, 7.943], [9.432, 7.019, 6.322], [6.34, 7.835, 6.789], [8.622, 1.601, 14.531], [10.007, 4.765, 9.951], [6.772, 6.896, 9.71], [2.886, 8.644, 10.819], [8.34, 2.939, 5.215], [7.462, 1.465, 7.556], [7.938, 10.224, 12.412], [3.668, 0.931, 10.374], [4.852, 3.398, 13.32], [8.43, 4.323, 10.294], [3.706, 6.057, 12.598], [3.541, 6.37, 6.968], [8.438, 3.956, 7.299], [7.542, 0.077, 9.867], [2.795, 9.296, 5.645], [9.06, 0.553, 13.285], [5.598, 9.187, 6.225], [9.95, 1.546, 12.289], [0.24, 7.899, 5.778], [0.772, 2.399, 12.734], [7.588, 3.024, 20.437], [1.502, 10.33, 15.9], [4.852, 8.247, 16.959], [1.893, 2.434, 11.561], [7.587, 10.025, 20.438], [3.749, 1.27, 20.934], [0.968, 1.328, 17.789], [1.084, 6.519, 22.029], [7.631, 1.272, 22.394], [10.116, 6.521, 20.635], [10.115, 3.021, 20.637], [7.468, 3.138, 18.409], [2.378, 4.77, 22.405], [1.084, 3.019, 22.03], [0.63, 3.963, 13.219], [8.259, 1.279, 18.834], [1.178, 8.417, 17.606], [7.631, 4.772, 22.392], [6.338, 3.019, 22.024], [3.623, 8.399, 18.689], [9.001, 4.77, 20.922], [2.146, 2.942, 18.352], [7.45, 3.187, 15.262], [-0.036, 1.18, 15.88], [-0.062, 1.27, 22.45], [3.623, 4.584, 18.819], [9.1, 7.236, 14.092], [5.192, 1.269, 22.455], [8.378, 4.662, 11.862], [6.193, 4.936, 15.506], [1.084, 10.019, 22.03], [-0.063, 4.771, 22.451], [2.338, 6.523, 20.448], [6.502, 8.462, 18.134], [7.562, 6.622, 18.426], [8.74, 2.962, 16.915], [4.805, 4.552, 17.038], [10.114, 10.019, 20.639], [8.725, 4.669, 14.942], [0.911, 5.842, 15.948], [4.862, 10.02, 20.642], [6.338, 6.518, 22.023], [2.378, 1.273, 22.406], [5.191, 8.268, 22.455], [8.034, 9.855, 18.294], [9.001, 1.27, 20.922], [8.925, 8.206, 18.872], [2.336, 3.024, 20.447], [7.589, 6.523, 20.437], [9.955, 4.704, 16.862], [3.004, 3.614, 16.627], [2.379, 8.272, 22.404], [3.75, 8.269, 20.932], [8.744, 4.83, 18.74], [1.91, 4.28, 14.888], [5.191, 4.769, 22.455], [7.63, 8.271, 22.392], [4.009, 6.425, 16.779], [2.33, 10.089, 17.917], [7.555, 6.44, 15.014], [-0.063, 8.268, 22.452], [4.862, 3.019, 20.642], [8.656, 6.565, 16.726], [6.338, 10.018, 22.024], [9.002, 8.269, 20.922], [6.103, 2.801, 16.979], [6.279, 5.08, 18.332], [6.264, 7.796, 15.612], [4.862, 6.519, 20.64], [3.749, 4.769, 20.934], [2.336, 10.026, 20.448], [3.592, 3.208, 14.326], [2.576, 5.811, 13.726], [3.248, 0.73, 14.673], [0.477, 3.219, 15.929], [0.854, 4.545, 18.324], [10.07, 5.929, 12.563], [3.923, 9.93, 16.51], [9.23, 10.116, 16.752], [2.149, 6.483, 18.149], [-0.042, 8.436, 15.637], [3.516, 9.937, 13.103]]}, "run_times": ["melt and quench of 2 cells with the learned potential PET-MAD, 64 runs (154 atoms): 1,945 to 4,539 s each on 4 vCPUs (AMD EPYC, Intel Xeon).", "r²SCAN relaxation in VASP, 128 runs (154 atoms): 628 to 22,147 s each on 16 vCPUs (AMD EPYC, Intel Xeon).", "HSE06 single point in VASP, 4 runs (154 atoms): 990 to 1,889 s each on 16 vCPUs (AMD EPYC)."]}